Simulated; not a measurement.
{"formula": "La3AuO6", "space_group": "P2/m", "property": "phonon spectrum", "method": {"name": "harmonic phonons by finite displacements in r²SCAN", "program": "The DFT code for the forces and phonopy 4.13 for the interpolation, with our own scripts for the force constants and sums", "known_error": "In our tests of r²SCAN on insulators without moments, the highest optical frequency at Γ, without any longitudinal shift, was typically 1.3% from the measured one (91 crystals) and the entropy at 298 K 1.2% (62), with nine in ten within about 6 and 4%, but one soft polar mode was 30% too low."}, "notes": ["The force constants are from frozen waves at 8 distinct wavevectors, on a superlattice that is at least 7 Å across.", "The LO–TO splitting is from Born charges and ε∞ found by perturbation theory with r²SCAN.", "The optical frequencies at Γ are without the shift of the longitudinal modes.", "The sums over the modes are given whether or not the crystal survives to each temperature, and leave out anharmonicity and thermal expansion.", "An instability between the calculated wavevectors could be missed, as could a weak one to a uniform strain.", "The Debye temperature is that of a Debye spectrum with the same mean frequency, and can lie far from the usual one, which rests on the sound waves.", "The dispersion's lines are in the reciprocal axes of the conventional cell, and run from Γ up to the wave that doubles the primitive cell. A point with * is interpolated, which is least sure for the lowest branches, and can make a real mode imaginary. At ζ = 0 the longitudinal modes have their shift for that direction. On a superlattice under 10 Å across, a low mode with * can be off by half or more, as one was in our test of HfVGe.", "Wavevectors q are in the reciprocal axes of the conventional cell.", "The values leave out spin–orbit coupling.", "The remaining notes are on the crystal's structure and ground state.", "In our tests on compounds of Rh, Ir, Pd, Pt or Au with oxygen or a halogen, the gap in r²SCAN was typically 30 to 50% narrower than HSE06's, which may itself be too wide."], "caution": "Some of these results are doubtful; see the notes after them.", "values": {"has_imaginary_modes": null, "highest_frequency_cm-1": 660, "optical_frequencies_at_gamma_cm-1": [50, 98, 109, 113, 114, 118, 129, 168, 190, 194, 234, 260, 277, 287, 297, 302, 319, 352, 358, 358, 365, 437, 527, 531, 565, 614, 629], "highest_longitudinal_frequency_at_gamma_cm-1": 660, "frequencies_at_zone_boundary_cm-1": {"q = (0, 0, 1/2)": [4, 59, 65, 66, 95, 103, 106, 122, 126, 132, 162, 185, 202, 259, 266, 268, 280, 283, 313, 333, 356, 358, 358, 380, 523, 531, 554, 564, 627, 636], "q = (0, 1/2, 0)": [41, 72, 77, 85, 88, 113, 115, 130, 134, 147, 163, 186, 205, 227, 267, 268, 281, 320, 331, 341, 341, 356, 378, 424, 439, 505, 532, 607, 618, 648], "q = (1/2, 0, 1/2)": [68, 86, 92, 96, 98, 119, 124, 124, 127, 128, 170, 191, 206, 256, 264, 270, 288, 290, 295, 337, 340, 366, 387, 441, 473, 488, 535, 570, 599, 626], "q = (1/2, 1/2, 0)": [72, 81, 83, 101, 104, 111, 124, 135, 146, 173, 183, 184, 197, 227, 244, 272, 306, 307, 342, 350, 350, 383, 388, 437, 450, 475, 536, 579, 593, 606], "q = (0, 1/2, 1/2)": [75, 91, 91, 91, 105, 108, 108, 120, 127, 152, 172, 173, 212, 217, 250, 278, 289, 304, 334, 341, 350, 365, 392, 423, 428, 480, 543, 612, 613, 633], "q = (1/2, 0, 0)": [81, 82, 92, 101, 111, 117, 118, 125, 134, 157, 165, 172, 203, 225, 236, 280, 283, 314, 314, 318, 319, 375, 405, 465, 474, 479, 539, 569, 587, 628], "q = (1/2, 1/2, 1/2)": [84, 86, 88, 90, 114, 115, 121, 127, 161, 163, 178, 186, 187, 214, 270, 277, 295, 313, 324, 333, 374, 383, 390, 420, 451, 477, 546, 572, 597, 605]}, "dispersion_cm-1": {"(ζ, 0, 0)": {"ζ = 0": [0, 0, 0, 50, 106, 110, 113, 114, 119, 131, 168, 190, 194, 234, 277, 287, 290, 302, 319, 337, 352, 358, 365, 433, 468, 527, 531, 565, 629, 634], "ζ = 1/4*": [52, 55, 77, 89, 95, 109, 114, 130, 137, 155, 161, 176, 202, 237, 260, 260, 289, 303, 315, 327, 328, 377, 394, 454, 467, 502, 535, 566, 603, 636], "ζ = 1/2": [81, 82, 92, 101, 111, 117, 118, 125, 134, 157, 165, 172, 203, 225, 236, 280, 283, 314, 314, 318, 319, 375, 405, 465, 474, 479, 539, 569, 587, 628]}, "(0, ζ, 0)": {"ζ = 0": [0, 0, 0, 50, 98, 109, 113, 118, 129, 131, 168, 190, 194, 234, 260, 286, 297, 302, 319, 333, 358, 358, 365, 401, 437, 527, 565, 614, 629, 639], "ζ = 1/4*": [25, 40, 75, 85, 94, 109, 114, 115, 122, 135, 175, 182, 203, 235, 253, 282, 290, 312, 326, 337, 350, 356, 372, 410, 438, 518, 547, 612, 622, 645], "ζ = 1/2": [41, 72, 77, 85, 88, 113, 115, 130, 134, 147, 163, 186, 205, 227, 267, 268, 281, 320, 331, 341, 341, 356, 378, 424, 439, 505, 532, 607, 618, 648]}, "(0, 0, ζ)": {"ζ = 0": [0, 0, 0, 50, 103, 113, 113, 114, 124, 153, 168, 190, 194, 234, 276, 277, 287, 302, 319, 334, 352, 358, 359, 365, 527, 531, 550, 565, 629, 636], "ζ = 1/4*": [9, 35, 52, 56, 91, 106, 116, 121, 124, 143, 165, 188, 198, 243, 271, 277, 278, 304, 308, 333, 355, 358, 358, 374, 525, 531, 552, 565, 628, 636], "ζ = 1/2": [4, 59, 65, 66, 95, 103, 106, 122, 126, 132, 162, 185, 202, 259, 266, 268, 280, 283, 313, 333, 356, 358, 358, 380, 523, 531, 554, 564, 627, 636]}}, "density_of_states": {"bin_width_cm-1": 40, "percent_of_modes": [1, 6, 16, 10, 9, 4, 6, 9, 9, 7, 3, 4, 3, 4, 4, 6, 1]}, "mean_frequency_cm-1": 282, "mean_frequency_by_element_cm-1": {"La": 138, "Au": 151, "O": 376}, "debye_temperature_of_the_mean_frequency_K": 541, "widest_gap_cm-1": 0, "zero_point_energy_meV_per_atom": 52.4, "vibrational_free_energy_meV_per_atom": {"50 K": 52, "100 K": 50, "200 K": 37, "298 K": 15, "600 K": -90, "1000 K": -286}, "vibrational_entropy_J_per_K_mol_atoms": {"50 K": 2.3, "100 K": 7.4, "200 K": 17.2, "298 K": 24.9, "600 K": 40.6, "1000 K": 53.0}, "isochoric_heat_capacity_J_per_K_mol_atoms": {"50 K": 4.7, "100 K": 10.5, "200 K": 17.6, "298 K": 20.8, "600 K": 23.7, "1000 K": 24.5}, "isochoric_specific_heat_at_298_K_J_per_g_K": 0.293, "mean_on_site_force_constant_N_per_m": {"La": 191, "Au": 456, "O": 153}, "rms_displacement_along_one_axis_at_298_K_Å": null, "rms_displacement_along_one_axis_at_0_K_Å": null, "rms_displacement_by_axis_at_298_K_Å": null}, "structure": {"cell": {"a": 3.993, "b": 5.75, "c": 6.978, "beta": 104.17}, "sites": [["La", "1a", 0, 0, 0], ["La", "2n", 0.3859, 0.5, 0.726], ["Au", "1c", 0, 0, 0.5], ["O", "2j", 0.5, 0.2536, 0], ["O", "4o", 0.1378, 0.2494, 0.3335]], "relaxed_in": "r²SCAN", "starting_structure": "a calculated one, made by putting other elements into a structure from the Materials Project or the Crystallography Open Database and relaxing it with the learned potential PET-OMat"}, "ground_state": {"method": "r²SCAN", "program": "dft", "energy_above_hull_meV_per_atom": 0, "magnetic_order": "none"}, "notes_on_the_results": {"notes": ["The mode of 4 cm⁻¹ at q = (0, 0, 1/2) is within the calculation's noise of zero, and so might be imaginary.", "The zone's boundary is listed only where a wave doubles the cell. The softest mode there has 63% of its kinetic energy on La and 37% on O, and moves the atoms mostly along b. O moves furthest.", "The spectrum has no gap wider than 6 cm⁻¹.", "A mode at Γ or on the zone's boundary is too soft, beside the calculation's noise, to be sure of its frequency or that it's real, so the displacements are unsettled and may be far off, and the sums at 50 to 200 K are less sure than the rest.", "The remaining notes are on the crystal's structure and ground state.", "The crystal's relaxation began in space group P-1 with 10 atoms in the primitive cell, and ended within 0.03 Å of the higher symmetry of space group P2/m."]}, "run_times": {"this_property": ["r²SCAN single point, 23 runs (10 atoms, 192 k-points): 22 to 76 s each on 4 vCPUs (AMD EPYC), summing to 16 min.", "r²SCAN single point, 65 runs (20 atoms, 96 k-points): 16 to 29 s each on 16 vCPUs, summing to 25 min.", "r²SCAN DFPT permittivity and Born charges with their ground state (10 atoms, 90 k-points, further k-points of its own for the field's response): 18 s on 16 vCPUs (AMD EPYC).", "phonopy, phonon spectrum and thermal properties from given force constants (10 atoms): 3 s on 4 vCPUs (AMD EPYC).", "phonopy, phonon density of states from given force constants (10 atoms): 2 s on 4 vCPUs (AMD EPYC).", "phonopy, phonon dispersion from given force constants (10 atoms): 2 s on 4 vCPUs (AMD EPYC).", "Together these used 7.8 vCPU-hours."]}}